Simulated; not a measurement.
{"title": "Selective deposition: MoF₆ [molybdenum hexafluoride] on a layer of the inhibitor EtOH [ethanol] on amorphous SiO₂ with 4.1 OH per nm²", "layer": {"each_molecule_binds_by": "EtOH + OH* → C₂H₅O* + H₂O", "molecules_in_the_full_cell": 5, "molecules_per_nm2": 3.4, "note": "The layer is taken as given here, whether or not it would form and last at a process's temperature."}, "notation": "A star marks what is bound to the surface, and an inhibitor's group is written as its formula in square brackets.", "series": [{"series": "Selective deposition: MoF₆ [molybdenum hexafluoride] on a layer of EtOH [ethanol] on each surface", "what_changes": "the surface"}, {"series": "Selective deposition: each precursor on a layer of EtOH [ethanol] on amorphous SiO₂ with 4.1 OH per nm²", "what_changes": "the precursor"}, {"series": "Selective deposition: MoF₆ [molybdenum hexafluoride] on a layer of each inhibitor on amorphous SiO₂ with 4.1 OH per nm²", "what_changes": "the inhibitor"}], "method": {"slab": "The slab was cut from a glass that the learned potential PET-MAD-S 1.6 quenched from the melt, and that r²SCAN+rVV10 relaxed to zero stress. Its lower part is held, and the cut bonds there are capped with H or OH. That potential chose which silanols to condense, and annealed the top, and r²SCAN+rVV10 then chose among several forms. Learned potentials proposed the layer's packing. For this record DFT relaxed all but the 34 held atoms of the slab's 131 (Si₂₉C₁₀H₃₂O₆₀), in a periodic cell of 12.05 by 12.04 Å at 91° (1.45 nm²) that is 27.5 Å high. Those atoms and that height are the full layer's.", "dft": "Plane-wave PAW DFT, with a cutoff of 570 eV (around which the plane waves fade out), the Γ point alone, Gaussian smearing of 0.01 eV and a dipole correction. Each gas is one molecule in a box, at the same cutoff. Structures were converged on r²SCAN+rVV10's own forces, to 0.05 eV/Å, or at worst 0.1, unless a doubt says otherwise, by our optimiser, in which a learned potential only chooses the next point. Each energy is then a single point with a search for lower electronic states, magnetic ones included. The values in HSE06-D3(BJ), optB88-vdW and rev-vdW-DF2 are such single points on r²SCAN+rVV10's structures, and not those methods' own minima or saddles.", "search": "The structures were proposed by the potential PET-MAD (PET-MAD-S 1.6, learned from r²SCAN without spin), with D3(BJ) added. For binding, the whole precursor was dropped on the layer from up to 32 starts, and the lowest were briefly annealed with the layer. A reaction's own start counts as bound too, unless the potential's way in to it has a hump that would hinder it. A lower start behind such a hump is noted, or listed as a reaction if it binds by over 1.8 eV. Each search's energies count from the lowest, in DFT, of a few forms of the layer alone, among them any lower one that it had itself made. These reactions were searched, unless a note says otherwise: up to three sorts with the face itself, at the roomiest places that the layer leaves, and the likeliest of a few sorts of attack on the inhibitor. For each, the precursor was lowered into the layer from up to 32 starts, held with its bonds half made, and annealed. The lowest structures were climbed to saddles, or scanned along those bonds. Where the top was low, the precursor was also drawn back out by stages, to look for a higher point on its way in. DFT then converged the best path's top and its products, but didn't follow the path between them. A saddle has a negative curvature in DFT along the reacting bonds, and may have soft unstable motions besides. Where none was reached, the top is a structure that springs held, without the springs' energy, which can lie above or below the true saddle. Where the way in has a top too, the values are for the one whose free energy at 500 K is estimated to be higher, and each rate takes whichever is higher by its own method and temperature. A second learned potential also annealed some of the best structures, and its structure is used where DFT found that clearly lower. A lower pose or path, or another reaction altogether, may exist.", "states": "All of these are r²SCAN+rVV10's, unless a key names another method. An atom's number is its place in the cell, and a bonded neighbour is any atom within about 1.3 times the sum of the covalent radii, which at a saddle can be a mere contact. Energies count from the surface before the step, with any arriving gas far away. A slab's gap and edges are those of the whole thin slab at its k-points, surface states and underside included, so they aren't the material's own. The dipole is the whole cell's, and is positive where its positive end is on top. The room above a site is the mean distance to the inhibitors' nearest heavy atom from points 1.5, 3 and 4.5 Å above it, each counted up to 6 Å. Positions are those of the precursor and the atoms that hold it, with the vacuum along +z.", "rates": "Rates are by transition-state theory, from each named method's energies on r²SCAN+rVV10's structures, with a value for each temperature. The spread is the range of the methods' logarithms. rev-vdW-DF2 and optB88-vdW are close kin, so their agreement shows little. Gases are ideal, with their translation, rigid rotation, symmetry number and spin. Calculated vibrations are r²SCAN+rVV10's harmonic ones, of the whole molecule and of the surface's light atoms that it engages. A small imaginary one counts as real, and any under 50 cm⁻¹ is raised to that. Estimated vibrations come from a rule of ours, which turns a gas's rigid motions into soft vibrations and is fitted to calculated ones, so their prefactors are only typical ones. On 919 calculated states, most of them outside that fit, it misses the free energy's thermal part by 12% on average (about 13-fold in a rate at 280 °C), and by far more with bulky ligands, so it's shifted to match a like calculated state where there is one. Every site is taken to cover 0.2 nm², to match the calculated one, to ignore its neighbours and to trap each molecule that strikes it while it's empty. Desorption follows from that by detailed balance. “At once” marks a constant over kT/h, about 10¹³ s⁻¹, where this theory fails and no spread is given. A reaction's rate is how fast an unreacted site is converted for good, if that were its only reaction. A product can fall back until its by-product leaves, or until a further step uses it up, which is assumed to take a second. Only the time that a site spends unreacted is counted, so a rate can exceed that step's. The rate includes the wait for a molecule, so it can't exceed the collisions, and methods that all reach that limit may still differ on the barrier. Tunnelling, other conformers and a weakly bound molecule's free gliding are left out, so the spread isn't the whole error. These are single steps on an ideal face, and not rates of growth."}, "known_errors": ["This method's transition states missed our check against measurements: r²SCAN+rVV10 put 18 of 19, mostly of small molecules on silicon and metals, lower against the gas than experiments do, and was off by 0.38 eV on average (76% of their mean size, or 3.7 decades in a rate at 250 °C), and rev-vdW-DF2 by 0.30 eV (59%). A second check judged r²SCAN+rVV10's mean errors by pass marks that we fixed beforehand. Its measurements are mostly of small molecules, and its desorptions mostly of weakly bound ones, near 200 K. The 55 free-energy barriers to desorption from metals were 22% off, mostly too high, which passes, but is no better than guessing one value for all (rev-vdW-DF2 was 30% off, mostly too low, and misses). Without Au and Ag r²SCAN+rVV10's error is 32%, which would miss. The 31 on bare oxides and graphite were 18% off, which passes (rev-vdW-DF2 was 29% off, and misses). The 20 prefactors of desorption were 1.5 decades off, mostly too high, which only just passes, but is no better than guessing one value for all. The 16 free-energy barriers to a first reaction on metals were 26% off, mostly too low, which misses (rev-vdW-DF2 was 26% off, mostly too low, and misses). The 14 free-energy barriers to a layer's decomposition on metals were 51% off, mostly too high, which misses, and is no better than guessing one value for all (rev-vdW-DF2 was 50% off, and misses). The worst was four times too high, in a perfect layer that left its fragments no free site, and 3 more layers gave no value. The 10 chances that a precursor reacts at a collision were 4.2 decades off, too high in 8, which misses, and is no better than guessing one value for all (rev-vdW-DF2 was 4.0 decades off, too high in 8, and misses). About half of those references are our estimates from the dose that saturates a face, whereas the calculation is for its best site. The 12 chances that H₂ or CH₄ reacts at a collision with a metal were 1.6 decades off, too high in 12, which passes (rev-vdW-DF2 was 1.0 decades off, too high in 10, and passes). The 43 full layers' densities were 27% off, which misses. On metals the outcome was right for 42 of 43 molecules that react on heating, and 18 of 27 that leave whole, which misses. Another 5 of its slowest cases hadn't ended. No rate was checked for a precursor of Mo, Ru or Hf, on a native oxide, or for any precursor on a layer.", "The layer is one packing in a small periodic cell, on an ideal slab, and a missing molecule repeats in every cell. A real layer has a range of gaps, and boundaries and dirt, and can spread aside to make room. A co-reactant can also change it, as by hydrolysing a silane's remaining ligands. So these numbers don't say whether a real film grows. No barrier in a layer has been checked against a measurement.", "Forty cases on layers were searched again, from another seed and with twice the effort. In r²SCAN+rVV10, 76 bound states moved by 0.06 eV on average (5% of the binding), and three were lower by 0.2 to 0.9 eV. 126 reactions' tops moved by 0.15 eV (13% of their mean distance from the gas's level): 12 were lower by 0.2 to 1.3 eV, and 14 higher by 0.2 to 1.0. So the fastest rate at 250 °C moved over a hundredfold on 17 of 75 faces. Both searches share their potentials and their rules for sites, and can miss the same path.", "Outside the rates, energies are electronic ones, extrapolated to no smearing, with no zero-point, thermal or entropy terms and no spin–orbit coupling. They hold for this slab and coverage, and the slab's size wasn't varied for this case.", "These are calculated steps on ideal slabs, and no forecast of whether or where a film grows, even where the methods agree. A rule that we built on such steps called 22 of 50 published cases of selective deposition rightly (44%), where always saying “no selectivity” gets 25.", "The SiO₂ slab isn't in its lowest form. The values here count from the slab as it was prepared, unless they say otherwise."], "doubts": ["This is one patch of 1.5 nm² of one glass, whose sites differ from each other and from other patches'. It has strained small rings, and hollows about 5 Å deep."], "on_the_full_layer": {"the_layer_alone": {"room_above_the_roomiest_site_Å": 3.9, "gap_eV": {"r²SCAN+rVV10": 5.66, "HSE06-D3(BJ)": 6.73}, "band_edges_from_the_vacuum_eV": {"r²SCAN+rVV10": {"highest_filled": -6.82, "lowest_empty": -1.16}, "HSE06-D3(BJ)": {"highest_filled": -7.67, "lowest_empty": -0.93}}, "dipole_e_Å": 0.1}, "binding": {"value": {"quantity": "adsorption energy of the whole precursor, which is negative where it binds", "eV": {"r²SCAN+rVV10": -0.42, "HSE06-D3(BJ)": -0.41, "optB88-vdW": -0.5, "rev-vdW-DF2": -0.3}, "agreement": "The slab's 4 methods with dispersion agree on the sign, and span 0.20 eV, or 48% of r²SCAN+rVV10's value."}, "held_by": "no bond or hydrogen bond, going by distances", "shortest_distances_Å": {"its F to the face's Si": 3.23}, "height_of_its_Mo_above_the_undisturbed_layer's_highest_heavy_atom_Å": 0.2, "bader_charge_of_the_bound_molecule_e": -0.05}, "reactions": [{"sort": "exchange of its F with the face's O–H", "equation": "O–H* + MoF₆ → O–MoF₅* + HF", "outcome": "DFT converged a saddle, which in the learned potential leads from the whole precursor to the products. On the way in between the inhibitors, the potential found no hump that lay above both its own top of the reaction and a level 1.1 eV under the gas.", "values": [{"quantity": "energy of the saddle, from the layer and the gas apart", "eV": {"r²SCAN+rVV10": 1.03, "HSE06-D3(BJ)": 1.34, "optB88-vdW": 1.1, "rev-vdW-DF2": 1.31}, "agreement": "The slab's 4 methods with dispersion agree on the sign, and span 0.31 eV, or 30% of r²SCAN+rVV10's value."}, {"quantity": "barrier, from the bound precursor to the saddle", "eV": {"r²SCAN+rVV10": 1.45, "HSE06-D3(BJ)": 1.75, "optB88-vdW": 1.61, "rev-vdW-DF2": 1.61}, "agreement": "The slab's 4 methods with dispersion span 0.30 eV, or 21% of r²SCAN+rVV10's value."}, {"quantity": "reaction energy with all the products on the surface, from the layer and the gas apart", "eV": {"r²SCAN+rVV10": 0.12, "HSE06-D3(BJ)": 0.24, "optB88-vdW": 0.11, "rev-vdW-DF2": 0.32}, "agreement": "The slab's 4 methods with dispersion agree on the sign, and span 0.21 eV, or 175% of r²SCAN+rVV10's value."}, {"quantity": "reaction energy with its last product in the gas, from the layer and the gas apart", "eV": {"r²SCAN+rVV10": 0.53, "HSE06-D3(BJ)": 0.48, "optB88-vdW": 0.45, "rev-vdW-DF2": 0.62}, "agreement": "The slab's 4 methods with dispersion agree on the sign, and span 0.17 eV, or 32% of r²SCAN+rVV10's value."}], "states": [{"state": "the reaction's top", "energy_eV": 1.03, "lengths_Å": {"H91–F133": 1.09, "Mo132–O90": 2.05, "O90–H91": 1.26, "Mo132–F133": 2.17}, "height_of_its_Mo_above_the_undisturbed_layer's_highest_heavy_atom_Å": -0.2, "bonded_neighbours_Å": {"O90": "H91 1.26, Si72 1.66, Mo132 2.05", "H91": "F133 1.09, O90 1.26", "Mo132": "F137 1.84, F138 1.84, F134 1.85, F135 1.85, F136 1.85, F133 2.17, O90 2.05", "F133": "H91 1.09, Mo132 2.17"}, "bader_charges_e": {"O90": -1.37, "H91": 0.7, "Mo132": 3.18, "F133": -0.69}, "gap_eV": {"r²SCAN+rVV10": 1.6, "HSE06-D3(BJ)": 2.62}, "dipole_e_Å": -0.55}, {"state": "the products on the surface", "energy_eV": 0.12, "lengths_Å": {"H91–F133": 0.96, "Mo132–O90": 1.83, "O90–H91": 2.63, "Mo132–F133": 3.93}, "height_of_its_Mo_above_the_undisturbed_layer's_highest_heavy_atom_Å": 0.0, "bonded_neighbours_Å": {"O90": "Si72 1.67, Mo132 1.83", "H91": "F133 0.96", "Mo132": "O90 1.83, F137 1.84, F135 1.84, F138 1.85, F136 1.85, F134 1.85", "F133": "H91 0.96"}, "bader_charges_e": {"O90": -1.22, "H91": 0.73, "Mo132": 3.17, "F133": -0.78}, "gap_eV": {"r²SCAN+rVV10": 1.77, "HSE06-D3(BJ)": 2.79}, "dipole_e_Å": -0.38}, {"state": "the surface without what leaves", "energy_eV": 0.53, "lengths_Å": {"Mo132–O90": 1.84}, "height_of_its_Mo_above_the_undisturbed_layer's_highest_heavy_atom_Å": -0.1, "bonded_neighbours_Å": {"O90": "Si72 1.67, Mo132 1.84", "Mo132": "F137 1.83, F138 1.83, F135 1.85, F136 1.85, F134 1.85, O90 1.84"}, "bader_charges_e": {"O90": -1.25, "Mo132": 3.18}, "gap_eV": {"r²SCAN+rVV10": 1.9, "HSE06-D3(BJ)": 2.91}, "dipole_e_Å": -0.52}]}, {"sort": "scission of its Mo–F bond", "equation": "MoF₆ → MoF₅* + F*", "outcome": "DFT converged a saddle, which in the learned potential leads from the whole precursor to the products. On the way in between the inhibitors, the potential found no hump that lay above both its own top of the reaction and a level 1.1 eV under the gas.", "values": [{"quantity": "energy of the saddle, from the layer and the gas apart", "eV": {"r²SCAN+rVV10": 0.26, "HSE06-D3(BJ)": 0.48, "optB88-vdW": 0.36, "rev-vdW-DF2": 0.56}, "agreement": "The slab's 4 methods with dispersion agree on the sign, and span 0.30 eV, or 115% of r²SCAN+rVV10's value."}, {"quantity": "barrier, from the bound precursor to the saddle", "eV": {"r²SCAN+rVV10": 0.68, "HSE06-D3(BJ)": 0.89, "optB88-vdW": 0.86, "rev-vdW-DF2": 0.86}, "agreement": "The slab's 4 methods with dispersion span 0.21 eV, or 31% of r²SCAN+rVV10's value."}, {"quantity": "reaction energy with all the products on the surface, from the layer and the gas apart", "eV": {"r²SCAN+rVV10": -0.09, "HSE06-D3(BJ)": -0.04, "optB88-vdW": -0.14, "rev-vdW-DF2": 0.07}, "agreement": "The slab's 4 methods with dispersion disagree on the sign, and span 0.21 eV, about a value near zero."}], "states": [{"state": "the reaction's top", "energy_eV": 0.26, "lengths_Å": {"Mo132–O80": 2.23, "F134–Si75": 2.07, "Mo132–F134": 1.97, "O80–Si75": 1.75}, "height_of_its_Mo_above_the_undisturbed_layer's_highest_heavy_atom_Å": -0.4, "bonded_neighbours_Å": {"Si75": "O64 1.62, O73 1.62, O89 1.67, O80 1.75, F134 2.07", "O80": "Si79 1.69, Si75 1.75, Mo132 2.23", "Mo132": "F137 1.83, F136 1.84, F135 1.84, F138 1.84, F133 1.84, F134 1.97, O80 2.23", "F134": "Mo132 1.97, Si75 2.07"}, "bader_charges_e": {"Si75": 3.35, "O80": -1.56, "Mo132": 3.18, "F134": -0.68}, "gap_eV": {"r²SCAN+rVV10": 1.17, "HSE06-D3(BJ)": 2.21}, "dipole_e_Å": -0.05}, {"state": "the products on the surface", "energy_eV": -0.09, "lengths_Å": {"Mo132–O80": 1.85, "F134–Si75": 1.57, "Mo132–F134": 3.11, "O80–Si75": 3.39}, "height_of_its_Mo_above_the_undisturbed_layer's_highest_heavy_atom_Å": 0.2, "other_changes_among_the_surface's_own_bonds": "Si74–O90 formed", "bonded_neighbours_Å": {"Si75": "F134 1.57, O73 1.59, O64 1.62, O89 1.64", "O80": "Si79 1.66, Mo132 1.85", "Mo132": "F138 1.83, F136 1.84, F137 1.85, F135 1.85, F133 1.85, O80 1.85", "F134": "Si75 1.57"}, "bader_charges_e": {"Si75": 3.36, "O80": -1.26, "Mo132": 3.19, "F134": -0.87}, "gap_eV": {"r²SCAN+rVV10": 1.64, "HSE06-D3(BJ)": 2.69}, "dipole_e_Å": -0.45}]}, {"sort": "an attack at the O that anchors the inhibitor, with a ligand going to the face's Si", "equation": "[C₂H₅O]* + MoF₆ → F* + [C₂H₅O]MoF₅", "outcome": "DFT converged a saddle, which in the learned potential leads from the whole precursor to the products. On the way in between the inhibitors, the potential found no hump that lay above both its own top of the reaction and a level 1.1 eV under the gas.", "values": [{"quantity": "energy of the saddle, from the layer and the gas apart", "eV": {"r²SCAN+rVV10": 0.36, "HSE06-D3(BJ)": 0.61, "optB88-vdW": 0.38, "rev-vdW-DF2": 0.6}, "agreement": "The slab's 4 methods with dispersion agree on the sign, and span 0.25 eV, or 69% of r²SCAN+rVV10's value."}, {"quantity": "barrier, from the bound precursor to the saddle", "eV": {"r²SCAN+rVV10": 0.78, "HSE06-D3(BJ)": 1.02, "optB88-vdW": 0.88, "rev-vdW-DF2": 0.9}, "agreement": "The slab's 4 methods with dispersion span 0.24 eV, or 31% of r²SCAN+rVV10's value."}, {"quantity": "reaction energy with all the products on the surface, from the layer and the gas apart", "eV": {"r²SCAN+rVV10": -1.12, "HSE06-D3(BJ)": -1.1, "optB88-vdW": -1.15, "rev-vdW-DF2": -0.97}, "agreement": "The slab's 4 methods with dispersion agree on the sign, and span 0.18 eV, or 16% of r²SCAN+rVV10's value."}, {"quantity": "reaction energy with its last product in the gas, from the layer and the gas apart", "eV": {"r²SCAN+rVV10": -0.47, "HSE06-D3(BJ)": -0.46, "optB88-vdW": -0.37, "rev-vdW-DF2": -0.46}, "agreement": "The slab's 4 methods with dispersion agree on the sign, and span 0.10 eV, or 21% of r²SCAN+rVV10's value."}], "states": [{"state": "the reaction's top", "energy_eV": 0.36, "lengths_Å": {"Mo132–O102": 1.95, "F133–Si71": 1.7, "Mo132–F133": 2.22, "O102–Si71": 2.25}, "height_of_its_Mo_above_the_undisturbed_layer's_highest_heavy_atom_Å": -0.2, "bonded_neighbours_Å": {"Si71": "O78 1.61, O65 1.63, O66 1.64, O102 2.25, F133 1.70", "O102": "C101 1.45, Mo132 1.95, Si71 2.25", "Mo132": "F135 1.83, F134 1.85, F136 1.85, F137 1.86, F138 1.87, F133 2.22, O102 1.95", "F133": "Si71 1.70, Mo132 2.22"}, "bader_charges_e": {"Si71": 3.35, "O102": -1.08, "Mo132": 3.14, "F133": -0.81}, "gap_eV": {"r²SCAN+rVV10": 1.44, "HSE06-D3(BJ)": 2.49}, "dipole_e_Å": -0.24}, {"state": "the products on the surface", "energy_eV": -1.12, "lengths_Å": {"Mo132–O102": 1.8, "F133–Si71": 1.58, "Mo132–F133": 3.35, "O102–Si71": 4.3}, "height_of_its_Mo_above_the_undisturbed_layer's_highest_heavy_atom_Å": 1.0, "bonded_neighbours_Å": {"Si71": "F133 1.58, O78 1.60, O65 1.61, O66 1.63", "O102": "C101 1.42, Mo132 1.80", "Mo132": "O102 1.80, F137 1.84, F135 1.84, F136 1.85, F134 1.86, F138 1.88", "F133": "Si71 1.58"}, "bader_charges_e": {"Si71": 3.37, "O102": -0.97, "Mo132": 3.15, "F133": -0.87}, "gap_eV": {"r²SCAN+rVV10": 1.72, "HSE06-D3(BJ)": 2.79}, "dipole_e_Å": -0.37}, {"state": "the surface without what leaves", "energy_eV": -0.47, "lengths_Å": {"F133–Si71": 1.58}, "bonded_neighbours_Å": {"Si71": "F133 1.58, O78 1.60, O65 1.61, O66 1.63", "F133": "Si71 1.58"}, "bader_charges_e": {"Si71": 3.37, "F133": -0.87}, "gap_eV": {"r²SCAN+rVV10": 5.61, "HSE06-D3(BJ)": 6.66}, "dipole_e_Å": 0.12}], "positions_Å": {"the reaction's top": "O65 10.71 1.72 13.45; O66 10.58 -0.78 13.92; Si71 10.13 0.66 14.55; O78 8.65 1.28 14.73; C101 12.83 2.42 15.33; O102 11.75 1.59 15.81; Mo132 11.07 1.44 17.63; F133 10.14 0.08 16.14; F134 10.87 2.37 19.22; F135 11.96 -0.12 17.98; F136 9.64 0.54 18.40; F137 12.71 2.27 17.91; F138 9.82 2.68 16.99"}}], "rates": {"celsius": [250, 400, 550], "gas_pressure_Pa": 10, "log10_collisions_with_a_site_per_second": [4.2, 4.1, 4.1], "the_whole_molecule": {"vibrations": "estimated", "entropy_of_adsorption_J_per_mol_K_at_400_C_and_1_bar": -142, "desorption": {"log10_rate_constant_per_second": {"r²SCAN+rVV10": [12.6, "at once", "at once"], "rev-vdW-DF2": ["at once", "at once", "at once"], "optB88-vdW": [11.8, 12.6, 13.1], "HSE06-D3(BJ)": [12.7, "at once", "at once"]}}, "log10_share_of_sites_taken_if_it_did_not_react": {"r²SCAN+rVV10": [-8.4, -9.1, -9.5], "rev-vdW-DF2": [-9.6, -10.0, -10.2], "optB88-vdW": [-7.6, -8.5, -9.0], "HSE06-D3(BJ)": [-8.5, -9.2, -9.6], "spread": [2.0, 1.5, 1.2]}}, "reactions": [{"equation": "O–H* + MoF₆ → O–MoF₅* + HF", "vibrations": "estimated", "over_its_transition_state_from_the_bound_molecule": {"log10_prefactor_per_second_at_400_C": 11.3, "log10_rate_constant_per_second": {"r²SCAN+rVV10": [-2.2, 0.8, 2.7], "rev-vdW-DF2": [-3.7, -0.4, 1.7], "optB88-vdW": [-3.7, -0.3, 1.8], "HSE06-D3(BJ)": [-5.0, -1.4, 0.9], "spread": [2.8, 2.2, 1.8]}}, "log10_rate_per_site_per_second_if_it_were_the_only_reaction": {"r²SCAN+rVV10": [-10.6, -8.3, -6.8], "rev-vdW-DF2": [-13.3, -10.4, -8.5], "optB88-vdW": [-11.3, -8.8, -7.2], "HSE06-D3(BJ)": [-13.6, -10.6, -8.7], "spread": [3.0, 2.3, 1.9]}}, {"equation": "MoF₆ → MoF₅* + F*", "note": "By r²SCAN+rVV10 at 250 °C its product mostly falls back, so its rate rests on the assumed further step, and would be higher if that is quicker.", "vibrations": "estimated", "over_its_transition_state_from_the_bound_molecule": {"log10_prefactor_per_second_at_400_C": 11.3, "log10_rate_constant_per_second": {"r²SCAN+rVV10": [4.7, 6.1, 7.1], "rev-vdW-DF2": [3.0, 4.8, 6.0], "optB88-vdW": [3.0, 4.8, 6.0], "HSE06-D3(BJ)": [2.7, 4.6, 5.8], "spread": [2.0, 1.5, 1.3]}}, "log10_rate_per_site_per_second_if_it_were_the_only_reaction": {"r²SCAN+rVV10": [-13.1, -13.1, -13.2], "rev-vdW-DF2": [-14.5, -14.3, -14.1], "optB88-vdW": [-12.6, -12.8, -12.9], "HSE06-D3(BJ)": [-13.5, -13.5, -13.5], "spread": [1.9, 1.5, 1.2]}}, {"equation": "[C₂H₅O]* + MoF₆ → F* + [C₂H₅O]MoF₅, where the inhibitor's group is in square brackets", "vibrations": "calculated and estimated", "over_its_transition_state_from_the_bound_molecule": {"log10_prefactor_per_second_at_400_C": 11.3, "arrhenius_activation_energy_eV_at_400_C": {"r²SCAN+rVV10": 0.78, "rev-vdW-DF2": 0.9, "optB88-vdW": 0.88, "HSE06-D3(BJ)": 1.02}, "log10_rate_constant_per_second": {"r²SCAN+rVV10": [3.7, 5.4, 6.5], "rev-vdW-DF2": [2.6, 4.5, 5.8], "optB88-vdW": [2.8, 4.7, 5.9], "HSE06-D3(BJ)": [1.5, 3.6, 5.0], "spread": [2.2, 1.8, 1.5]}}, "log10_reverse_rate_constant_per_second": {"r²SCAN+rVV10": [-1.6, 1.7, 3.8], "rev-vdW-DF2": [-2.4, 1.0, 3.3], "optB88-vdW": [-2.0, 1.4, 3.6], "HSE06-D3(BJ)": [-3.8, 0.0, 2.4], "spread": [2.2, 1.7, 1.4]}, "desorption_of_its_by_product": "at once", "log10_chance_that_a_colliding_molecule_reacts_before_it_leaves": {"r²SCAN+rVV10": [-8.9, -7.8, -7.1], "rev-vdW-DF2": [-11.2, -9.6, -8.6], "optB88-vdW": [-9.0, -8.0, -7.2], "HSE06-D3(BJ)": [-11.3, -9.7, -8.6], "spread": [2.4, 1.9, 1.5]}, "log10_rate_per_site_per_second_if_it_were_the_only_reaction": {"r²SCAN+rVV10": [-4.7, -3.7, -3.0], "rev-vdW-DF2": [-7.0, -5.5, -4.5], "optB88-vdW": [-4.8, -3.8, -3.1], "HSE06-D3(BJ)": [-7.1, -5.5, -4.5], "spread": [2.4, 1.8, 1.5]}}]}}, "on_the_layer_with_one_molecule_missing": {"the_layer_alone": {"room_above_the_roomiest_site_Å": 4.5, "gap_eV": {"r²SCAN+rVV10": 5.78, "HSE06-D3(BJ)": 6.85}, "band_edges_from_the_vacuum_eV": {"r²SCAN+rVV10": {"highest_filled": -7.05, "lowest_empty": -1.27}, "HSE06-D3(BJ)": {"highest_filled": -7.89, "lowest_empty": -1.04}}, "dipole_e_Å": 0.0}, "binding": {"value": {"quantity": "adsorption energy of the whole precursor, which is negative where it binds", "eV": {"r²SCAN+rVV10": -0.36, "HSE06-D3(BJ)": -0.37, "optB88-vdW": -0.44, "rev-vdW-DF2": -0.27}, "agreement": "The slab's 4 methods with dispersion agree on the sign, and span 0.17 eV, or 47% of r²SCAN+rVV10's value."}, "held_by": "no bond or hydrogen bond, going by distances", "shortest_distances_Å": {"its F to the face's Si": 3.29}, "height_of_its_Mo_above_the_undisturbed_layer's_highest_heavy_atom_Å": 1.4, "bader_charge_of_the_bound_molecule_e": -0.04}, "reactions": [{"sort": "exchange of its F with the face's O–H", "equation": "O–H* + MoF₆ → O–MoF₅* + HF"}, {"sort": "scission of its Mo–F bond", "equation": "MoF₆ → MoF₅* + F*", "outcome": "DFT converged a saddle, which in the learned potential leads from the whole precursor to the products. On the way in between the inhibitors, the potential found no hump that lay above both its own top of the reaction and a level 1.1 eV under the gas.", "doubts": ["Some of these results are doubtful; see the notes after them."], "values": [{"quantity": "energy of the saddle, from the layer and the gas apart", "eV": {"r²SCAN+rVV10": 0.42, "HSE06-D3(BJ)": 0.64, "optB88-vdW": 0.51, "rev-vdW-DF2": 0.67}, "agreement": "The slab's 4 methods with dispersion agree on the sign, and span 0.25 eV, or 60% of r²SCAN+rVV10's value."}, {"quantity": "barrier, from the bound precursor to the saddle", "eV": {"r²SCAN+rVV10": 0.78, "HSE06-D3(BJ)": 1.01, "optB88-vdW": 0.95, "rev-vdW-DF2": 0.94}, "agreement": "The slab's 4 methods with dispersion span 0.23 eV, or 29% of r²SCAN+rVV10's value."}, {"quantity": "reaction energy with all the products on the surface, from the layer and the gas apart", "eV": {"r²SCAN+rVV10": -0.89, "HSE06-D3(BJ)": -0.88, "optB88-vdW": -0.9, "rev-vdW-DF2": -0.74}, "agreement": "The slab's 4 methods with dispersion agree on the sign, and span 0.16 eV, or 18% of r²SCAN+rVV10's value."}], "states": [{"state": "the reaction's top", "energy_eV": 0.42, "lengths_Å": {"Mo126–O92": 1.94, "F128–Si74": 1.67, "Mo126–F128": 2.32, "O92–Si74": 2.21}, "height_of_its_Mo_above_the_undisturbed_layer's_highest_heavy_atom_Å": 0.8, "bonded_neighbours_Å": {"Si74": "O77 1.62, O78 1.64, O63 1.65, O92 2.21, F128 1.67", "O92": "H93 1.00, Mo126 1.94, Si74 2.21", "Mo126": "F131 1.83, F129 1.84, F130 1.84, F127 1.84, F132 1.86, F128 2.32, O92 1.94", "F128": "Si74 1.67, Mo126 2.32"}, "bader_charges_e": {"Si74": 3.36, "O92": -1.14, "Mo126": 3.15, "F128": -0.83}, "gap_eV": {"r²SCAN+rVV10": 1.73, "HSE06-D3(BJ)": 2.8}, "dipole_e_Å": -0.28}, {"state": "the products on the surface", "energy_eV": -0.89, "lengths_Å": {"Mo126–O92": 1.79, "F128–Si74": 1.57, "Mo126–F128": 3.36, "O92–Si74": 4.16}, "height_of_its_Mo_above_the_undisturbed_layer's_highest_heavy_atom_Å": 1.3, "bonded_neighbours_Å": {"Si74": "F128 1.57, O77 1.61, O78 1.62, O63 1.63", "O92": "H93 1.02, Mo126 1.79", "Mo126": "O92 1.79, F130 1.84, F129 1.84, F131 1.86, F132 1.86, F127 1.87", "F128": "Si74 1.57"}, "bader_charges_e": {"Si74": 3.37, "O92": -1.01, "Mo126": 3.18, "F128": -0.86}, "gap_eV": {"r²SCAN+rVV10": 2.35, "HSE06-D3(BJ)": 3.43}, "dipole_e_Å": -0.58}], "notes_on_the_results": {"doubts": ["Its product is a neutral MoHOF₅ with no bond to the face or the layer, which could desorb. That wasn't calculated, so its rate isn't that of anything's staying, and leaves out any escape before that product falls back."]}}, {"sort": "an attack at the O that anchors the inhibitor, with a ligand going to the face's Si", "equation": "[C₂H₅O]* + MoF₆ → F* + [C₂H₅O]MoF₅"}], "rates": {"celsius": [250, 400, 550], "gas_pressure_Pa": 10, "log10_collisions_with_a_site_per_second": [4.2, 4.1, 4.1], "the_whole_molecule": {"vibrations": "estimated", "entropy_of_adsorption_J_per_mol_K_at_400_C_and_1_bar": -142, "desorption": {"log10_rate_constant_per_second": {"r²SCAN+rVV10": ["at once", "at once", "at once"], "rev-vdW-DF2": ["at once", "at once", "at once"], "optB88-vdW": [12.5, "at once", "at once"], "HSE06-D3(BJ)": ["at once", "at once", "at once"]}}, "log10_share_of_sites_taken_if_it_did_not_react": {"r²SCAN+rVV10": [-9.0, -9.6, -9.9], "rev-vdW-DF2": [-9.9, -10.3, -10.4], "optB88-vdW": [-8.3, -9.0, -9.4], "HSE06-D3(BJ)": [-8.9, -9.5, -9.8], "spread": [1.6, 1.3, 1.0]}}, "reactions": [{"equation": "O–H* + MoF₆ → O–MoF₅* + HF"}, {"equation": "MoF₆ → MoF₅* + F*", "note": "By r²SCAN+rVV10 at 400 °C its product mostly falls back, so its rate rests on the assumed further step, and would be higher if that is quicker.", "vibrations": "calculated and estimated", "over_its_transition_state_from_the_bound_molecule": {"log10_prefactor_per_second_at_400_C": 10.6, "log10_rate_constant_per_second": {"r²SCAN+rVV10": [3.3, 4.9, 5.9], "rev-vdW-DF2": [1.8, 3.7, 5.0], "optB88-vdW": [1.7, 3.7, 4.9], "HSE06-D3(BJ)": [1.0, 3.2, 4.5], "spread": [2.3, 1.7, 1.4]}}, "log10_rate_per_site_per_second_if_it_were_the_only_reaction": {"r²SCAN+rVV10": [-6.1, -7.7, -8.8], "rev-vdW-DF2": [-8.2, -8.8, -9.7], "optB88-vdW": [-6.7, -7.6, -8.7], "HSE06-D3(BJ)": [-7.9, -7.7, -8.8], "spread": [2.1, 1.2, 1.0]}}, {"equation": "[C₂H₅O]* + MoF₆ → F* + [C₂H₅O]MoF₅, where the inhibitor's group is in square brackets", "vibrations": "estimated", "over_its_transition_state_from_the_bound_molecule": {"log10_prefactor_per_second_at_400_C": 10.5, "log10_rate_constant_per_second": {"r²SCAN+rVV10": [1.0, 3.1, 4.5], "rev-vdW-DF2": [-0.9, 1.6, 3.2], "optB88-vdW": [-1.0, 1.5, 3.2], "HSE06-D3(BJ)": [-2.2, 0.6, 2.4], "spread": [3.2, 2.5, 2.1]}}, "log10_rate_per_site_per_second_if_it_were_the_only_reaction": {"r²SCAN+rVV10": [-8.0, -6.4, -5.4], "rev-vdW-DF2": [-10.8, -8.6, -7.2], "optB88-vdW": [-9.3, -7.5, -6.3], "HSE06-D3(BJ)": [-11.1, -8.9, -7.4], "spread": [3.1, 2.5, 2.0]}}]}}, "run_times": ["annealing of the layer with the learned potential PET-MAD and D3(BJ), 2 runs (125 to 131 atoms): 368 to 498 s each on 16 vCPUs (AMD EPYC, Intel Xeon).", "search for the precursor's poses on the layer with the learned potential PET-MAD and D3(BJ), 2 runs (132 to 138 atoms): 804 to 898 s each on 16 vCPUs (AMD EPYC, Intel Xeon).", "search for the precursor's reaction in the layer with the learned potential PET-MAD and D3(BJ), 6 runs (132 to 138 atoms): 1,933 to 4,013 s each on 16 vCPUs (AMD EPYC, Intel Xeon).", "r²SCAN+rVV10 relaxation of a molecule in the DFT code, with the learned potential PET-MAD choosing the steps, 4 runs (2 to 14 atoms): 30 to 173 s each on 8 vCPUs (AMD EPYC, Intel Xeon).", "r²SCAN+rVV10 single point of a molecule in the DFT code, with a search for lower electronic states, 4 runs (2 to 14 atoms): 26 to 217 s each on 8 vCPUs (AMD EPYC, Intel Xeon).", "r²SCAN+rVV10 relaxation, with the learned potential PET-MAD choosing the steps, 27 runs (118 to 138 atoms): 22 to 288 s each on 16 vCPUs (AMD EPYC, Intel Xeon).", "anneals by molecular dynamics, and relaxations with a learned potential, and not DFT, 10 runs (132 to 138 atoms): 105 to 191 s each on one shared H100.", "r²SCAN+rVV10 single point, with a search for lower electronic states, 20 runs (118 to 138 atoms): 44 to 315 s each on 16 vCPUs (AMD EPYC, Intel Xeon).", "r²SCAN+rVV10 search for a saddle in the DFT code, with the learned potential PET-MAD choosing the steps, 11 runs (132 to 138 atoms): 65 to 331 s each on 16 vCPUs (AMD EPYC, Intel Xeon).", "rev-vdW-DF2 single point, with a search for lower electronic states, 2 runs (125 to 131 atoms): 43 to 56 s each on 16 vCPUs (AMD EPYC).", "optB88-vdW single point, with a search for lower electronic states, 2 runs (125 to 131 atoms): 43 to 188 s each on 16 vCPUs (AMD EPYC, Intel Xeon).", "HSE06-D3(BJ) single point, with a search for lower electronic states, 2 runs (125 to 131 atoms): 166 to 607 s each on 16 vCPUs (AMD EPYC, Intel Xeon).", "rev-vdW-DF2 single point of a molecule in the DFT code, with a search for lower electronic states, 4 runs (2 to 14 atoms): 16 to 108 s each on 8 vCPUs (AMD EPYC, Intel Xeon).", "optB88-vdW single point of a molecule in the DFT code, with a search for lower electronic states, 4 runs (2 to 14 atoms): 19 to 108 s each on 8 vCPUs (AMD EPYC, Intel Xeon).", "HSE06-D3(BJ) single point of a molecule in the DFT code, with a search for lower electronic states (7 atoms): 9 s on one H200.", "HSE06-D3(BJ) single point of a molecule in the DFT code, with a search for lower electronic states (2 atoms): 21 s on 8 vCPUs (AMD EPYC).", "HSE06-D3(BJ) single point of a molecule in the DFT code, with a search for lower electronic states, 2 runs (14 atoms): 28 to 52 s each on 16 vCPUs (AMD EPYC, Intel Xeon).", "rev-vdW-DF2 single points on 9 structures in the DFT code, with a search for lower electronic states, 2 runs (132 to 138 atoms): 378 to 394 s each on 16 vCPUs (AMD EPYC).", "optB88-vdW single points on 9 structures in the DFT code, with a search for lower electronic states, 2 runs (132 to 138 atoms): 356 to 479 s each on 16 vCPUs (AMD EPYC).", "HSE06-D3(BJ) single points on 9 structures in the DFT code, with a search for lower electronic states, 2 runs (132 to 138 atoms): 3,293 to 3,328 s each on 16 vCPUs (Intel Xeon).", "r²SCAN+rVV10 force constants by finite differences in the DFT code, 7 runs (125 to 138 atoms): 287 to 741 s each on 16 vCPUs (AMD EPYC, Intel Xeon).", "r²SCAN+rVV10 force constants by finite differences in the DFT code (7 atoms): 161 s on 8 vCPUs (AMD EPYC)."]}